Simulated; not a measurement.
{"formula": "W2MoTe2Se4", "space_group": "P3m1", "property": "orbital make-up of the electronic states", "method": {"name": "r²SCAN+rVV10, with Löwdin's projections of the states", "program": "our DFT code", "known_error": "In our tests on 61 crystals, our DFT code and VASP agreed within 0.05 eV on a centre and 1 point on a share nine times in ten, but another choice of orbitals often changes a share by 10 to 60% of itself, and typically moves a centre by 0.1 eV, or by 0.3 for an early metal's d and 0.7 for a metal's p."}, "notes": ["Our DFT code projects the states on free atoms' orbitals, made orthogonal by Löwdin's method, and our own script averages over energy, so counts and shares are approximate.", "A shell's centre is the mean energy of the middle 80% of its filled states, over all its element's atoms, and its marks are the means around their 10% and 90% points. Its count includes its share of the bonds, so a formally empty shell has one too.", "Energies are from the valence-band top, and states are counted down to −17 eV. A shell may have gaps between its marks, so its centre is a mean and needn't be a level. Weight in a distant band can pull a mark far out, and the centre too.", "The shares of the highest filled and the lowest empty state are means over any states that are degenerate with them. Those within 0.3 eV can differ, since a flatter band nearby can outweigh that state.", "The rest of the states lies in shells that aren't named, such as most elements' outer s, or in no orbital, as between the atoms. Most metals' empty p shells aren't projected on, so their neighbours' counts and shares take in part of that weight.", "These states are calculated without spin–orbit coupling, which would split Se 4p, Te 5p and W 5d.", "The remaining notes are on the crystal's structure and ground state.", "Without spin–orbit coupling, a narrow gap in r²SCAN+rVV10 of a compound of Sb, Te, Hg or Tl can be too wide as well as too narrow."], "structure": {"cell": {"a": 3.372, "c": 20.933}, "sites": [["W", "1a", 0, 0, 0], ["W", "1b", "1/3", "2/3", 0.311], ["Mo", "1a", 0, 0, 0.6403], ["Te", "1b", "1/3", "2/3", 0.5514], ["Te", "1b", "1/3", "2/3", 0.7292], ["Se", "1a", 0, 0, 0.2327], ["Se", "1a", 0, 0, 0.3894], ["Se", "1b", "1/3", "2/3", 0.0784], ["Se", "1b", "1/3", "2/3", 0.9216]], "relaxed_in": "r²SCAN+rVV10", "starting_structure": "a calculated one from the Alexandria database"}, "values": {"filled_shells": {"W 5d": {"electrons_per_atom": 5.0, "centre_eV": -3.35, "lower_mark_eV": null, "upper_mark_eV": -1.1}, "Mo 4d": {"electrons_per_atom": 5.5, "centre_eV": -2.3, "lower_mark_eV": -6.4, "upper_mark_eV": -0.4}, "Te 5s": {"electrons_per_atom": 1.8, "centre_eV": -11.33, "lower_mark_eV": -12.8, "upper_mark_eV": -6.3}, "Te 5p": {"electrons_per_atom": 4.0, "centre_eV": -3.19, "lower_mark_eV": -5.7, "upper_mark_eV": -0.8}, "Se 4p": {"electrons_per_atom": 4.3, "centre_eV": -3.93, "lower_mark_eV": -6.2, "upper_mark_eV": -1.9}}, "shares_within_0.3_eV_of_the_valence_band_top_percent": {"Te 5p": 45, "Mo 4d": 45, "W 5d": 3, "Se 4p": 1, "the rest": 4}, "shares_within_0.3_eV_of_the_conduction_band_bottom_percent": {"W 5d": 45, "Mo 4d": 23, "Te 5p": 13, "Se 4p": 10, "Te 5s": 1, "the rest": 8}, "shares_of_the_highest_filled_state_percent": {"Te 5p": 90, "Mo 4d": 7, "the rest": 3}, "shares_of_the_lowest_empty_state_percent": {"W 5d": 83, "Se 4p": 5, "the rest": 12}}, "ground_state": {"method": "r²SCAN+rVV10", "program": "our DFT code", "energy_above_hull_meV_per_atom": 40, "magnetic_order": "none"}, "notes_on_the_results": {"notes": ["Part of W 5d lies far down, among the s bands, which pull its lower mark down to −8.2 eV, so that isn't given as a value."]}, "run_times": {"this_property": ["Our DFT code, r²SCAN+rVV10 single point with density of states (9 atoms, 300 k-points, 1,083-point k-mesh for the density of states): 32 s on 16 vCPUs (AMD EPYC)."]}}